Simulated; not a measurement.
{"material": "amorphous Zr₀.₉Be₀.₁O₁.₉ on GaN", "family": "amorphous insulators on GaN and silicon carbide", "design": {"channel": "GaN", "host": "Zr", "guest": "Be", "share": 0.1, "nitrogen": 0}, "what": "one periodic stack of amorphous Zr₀.₉Be₀.₁O₁.₉ and GaN(0001), with two interfaces", "formula": "Be4Ga120Zr33H18N120O79", "method": "Quenched from the melt with the learned potential PET-MAD, and partly relaxed in r²SCAN with the channel's inner planes held. The barriers use this stack's line-up, HSE06 edges for the channel, and dielectric-dependent PBE0 edges for the vibrating glass. The channel is two mirrored halves, whose backs are capped with hydrogen and face each other across a gap.", "check_against_measurements": {"summary": "Barriers for holes were compared with 18 photoemission values from three groups, mostly of simple oxides on GaN. A change of insulator within one group's values was 0.63 eV off, against 1.03 eV for predicting no change, but among the metal oxides alone it was hardly better than predicting no change. Barriers for electrons failed the same check (1.6 eV off, no better than no change), and oxynitrides, the interface's own dipole and the other properties are unchecked.", "properties": {"barrier for holes": {"bar": "missed, with an error in a change of 0.63 eV, where 0.5 was allowed and predicting no change gives 1.03", "least_change_taken_as_resolved": "0.65 eV"}}, "failed": {"barrier for electrons": "an error in a change of 1.63 eV, against a bar of 0.50 and 1.60 for predicting no change"}}, "known_limit": "Against 12 measured cases on GaN and SiC, ten of this method's conduction edges were within about 0.8 eV, as often high as low. MgO's was about 3 eV too low, and that of an oxide of Al and Ti 1.5 eV too high. So a change in the barrier for electrons between insulators was no better than predicting none.", "caveats": ["By our own rule, a cell is partly crystallised if its cations' strongest Bragg peak is over half a perfect crystal's. Glassy ones have 0.15 to 0.4 of it, and some lie between.", "The hybrid's gaps of these glasses can miss those of real films by about 2 eV either way. Silica's is 9.9 eV against a measured 8.9 (Afanas'ev and Stesmans, 2000), and MgO's barriers on GaN are 2.3 eV for holes and 0.1 for electrons, against a measured 1.2 and 2.8 (Supardan and colleagues, 2019)."], "against_photoemission": "This very pair wasn't compared. In the check's ZrO₂ on GaN, the insulator's conduction edge over the channel's valence edge is 0.32 eV below one group's measured value, and the barrier for holes is 0.75 eV above one group's measured value. This design may miss by another amount.", "quench_ps": 13.8, "partly_crystallised": false, "strongest_bragg_peak_of_the_cations": 0.228, "barriers_ev": {"electrons": 1.381, "holes": 1.071}, "r2scan_gap_at_one_k_point_ev": 2.414, "largest_force_left_ev_angstrom": 0.042, "structure_from_learned_potential": {"lattice_angstrom": [[9.567, 5.524, 0.0], [-9.567, 5.524, 0.0], [0.0, 0.0, 44.656]], "sites_fractional": [["Ga", 0.0002, 0.5006, 0.6263], ["Ga", 0.1703, 0.8414, 0.6303], ["Ga", 0.0003, 0.9997, 0.6282], ["Ga", 0.1685, 0.3345, 0.6255], ["Ga", 0.3342, 0.6705, 0.6284], ["Ga", 0.3331, 0.1708, 0.6263], ["Ga", 0.4959, 0.4978, 0.6281], ["Ga", 0.6682, 0.8344, 0.6281], ["Ga", 0.502, 0.0022, 0.6298], ["Ga", 0.6662, 0.3366, 0.6277], ["Ga", 0.8357, 0.6684, 0.6284], ["Ga", 0.8341, 0.1639, 0.6266], ["N", 0.1673, 0.6717, 0.6152], ["N", 0.3375, 0.0036, 0.6142], ["N", 0.1629, 0.1656, 0.6123], ["N", 0.3331, 0.5045, 0.613], ["N", 0.5022, 0.8365, 0.614], ["N", 0.5003, 0.3357, 0.6132], ["N", 0.6664, 0.6652, 0.6147], ["N", 0.8341, 0.9978, 0.6133], ["N", 0.6677, 0.1688, 0.6147], ["N", 0.8344, 0.5023, 0.6133], ["N", 0.0025, 0.8337, 0.614], ["N", 0.999, 0.3332, 0.613], ["Ga", 0.1673, 0.6682, 0.5707], ["Ga", 0.334, 0.9999, 0.5706], ["Ga", 0.1656, 0.1659, 0.5694], ["Ga", 0.3337, 0.5012, 0.5698], ["Ga", 0.5005, 0.8341, 0.5705], ["Ga", 0.5, 0.3338, 0.5698], ["Ga", 0.6668, 0.6664, 0.5706], ["Ga", 0.8337, 0.9992, 0.5699], ["Ga", 0.6662, 0.1666, 0.5705], ["Ga", 0.8333, 0.5006, 0.5699], ["Ga", 0.0008, 0.8333, 0.5705], ["Ga", 0.9997, 0.3331, 0.5696], ["N", 0.0, 0.5, 0.5558], ["N", 0.1667, 0.8333, 0.5558], ["N", 0.0, 0.0, 0.5558], ["N", 0.1667, 0.3333, 0.5558], ["N", 0.3333, 0.6667, 0.5558], ["N", 0.3333, 0.1667, 0.5558], ["N", 0.5, 0.5, 0.5558], ["N", 0.6667, 0.8333, 0.5558], ["N", 0.5, 0.0, 0.5558], ["N", 0.6667, 0.3333, 0.5558], ["N", 0.8333, 0.6667, 0.5558], ["N", 0.8333, 0.1667, 0.5558], ["Ga", 0.0, 0.5, 0.512], ["Ga", 0.1667, 0.8333, 0.512], ["Ga", 0.0, 0.0, 0.512], ["Ga", 0.1667, 0.3333, 0.512], ["Ga", 0.3333, 0.6667, 0.512], ["Ga", 0.3333, 0.1667, 0.512], ["Ga", 0.5, 0.5, 0.512], ["Ga", 0.6667, 0.8333, 0.512], ["Ga", 0.5, 0.0, 0.512], ["Ga", 0.6667, 0.3333, 0.512], ["Ga", 0.8333, 0.6667, 0.512], ["Ga", 0.8333, 0.1667, 0.512], ["N", 0.1667, 0.6667, 0.4977], ["N", 0.3333, 1.0, 0.4977], ["N", 0.1667, 0.1667, 0.4977], ["N", 0.3333, 0.5, 0.4977], ["N", 0.5, 0.8333, 0.4977], ["N", 0.5, 0.3333, 0.4977], ["N", 0.6667, 0.6667, 0.4977], ["N", 0.8333, 1.0, 0.4977], ["N", 0.6667, 0.1667, 0.4977], ["N", 0.8333, 0.5, 0.4977], ["N", 0.0, 0.8333, 0.4977], ["N", 1.0, 0.3333, 0.4977], ["Ga", 0.1667, 0.6667, 0.4538], ["Ga", 0.3333, 1.0, 0.4538], ["Ga", 0.1667, 0.1667, 0.4538], ["Ga", 0.3333, 0.5, 0.4538], ["Ga", 0.5, 0.8333, 0.4538], ["Ga", 0.5, 0.3333, 0.4538], ["Ga", 0.6667, 0.6667, 0.4538], ["Ga", 0.8333, 1.0, 0.4538], ["Ga", 0.6667, 0.1667, 0.4538], ["Ga", 0.8333, 0.5, 0.4538], ["Ga", 0.0, 0.8333, 0.4538], ["Ga", 1.0, 0.3333, 0.4538], ["N", 0.0, 0.5, 0.4395], ["N", 0.1667, 0.8333, 0.4395], ["N", 0.0, 0.0, 0.4395], ["N", 0.1667, 0.3333, 0.4395], ["N", 0.3333, 0.6667, 0.4395], ["N", 0.3333, 0.1667, 0.4395], ["N", 0.5, 0.5, 0.4395], ["N", 0.6667, 0.8333, 0.4395], ["N", 0.5, 0.0, 0.4395], ["N", 0.6667, 0.3333, 0.4395], ["N", 0.8333, 0.6667, 0.4395], ["N", 0.8333, 0.1667, 0.4395], ["Ga", 0.0, 0.5, 0.3957], ["Ga", 0.1667, 0.8333, 0.3957], ["Ga", 0.0, 0.0, 0.3957], ["Ga", 0.1667, 0.3333, 0.3957], ["Ga", 0.3333, 0.6667, 0.3957], ["Ga", 0.3333, 0.1667, 0.3957], ["Ga", 0.5, 0.5, 0.3957], ["Ga", 0.6667, 0.8333, 0.3957], ["Ga", 0.5, 0.0, 0.3957], ["Ga", 0.6667, 0.3333, 0.3957], ["Ga", 0.8333, 0.6667, 0.3957], ["Ga", 0.8333, 0.1667, 0.3957], ["N", 0.1667, 0.6667, 0.3813], ["N", 0.3333, 1.0, 0.3813], ["N", 0.1667, 0.1667, 0.3813], ["N", 0.3333, 0.5, 0.3813], ["N", 0.5, 0.8333, 0.3813], ["N", 0.5, 0.3333, 0.3813], ["N", 0.6667, 0.6667, 0.3813], ["N", 0.8333, 1.0, 0.3813], ["N", 0.6667, 0.1667, 0.3813], ["N", 0.8333, 0.5, 0.3813], ["N", 0.0, 0.8333, 0.3813], ["N", 1.0, 0.3333, 0.3813], ["H", 0.3333, 1.0, 0.3585], ["H", 0.1667, 0.1667, 0.3585], ["H", 0.3333, 0.5, 0.3585], ["H", 0.5, 0.8333, 0.3585], ["H", 0.6667, 0.6667, 0.3585], ["H", 0.6667, 0.1667, 0.3585], ["H", 0.8333, 0.5, 0.3585], ["H", 0.0, 0.8333, 0.3585], ["H", 1.0, 0.3333, 0.3585], ["Ga", 0.0102, 0.5018, 0.0001], ["Ga", 0.1759, 0.843, 0.0007], ["Ga", 0.0087, 0.0055, 0.9984], ["Ga", 0.1739, 0.3371, 0.0003], ["Ga", 0.3425, 0.6695, 0.9996], ["Ga", 0.3402, 0.169, 0.9996], ["Ga", 0.5064, 0.4995, 0.0], ["Ga", 0.6715, 0.8333, 0.9989], ["Ga", 0.5081, 0.0017, 0.9989], ["Ga", 0.6687, 0.332, 0.0015], ["Ga", 0.8412, 0.6688, 0.0035], ["Ga", 0.8398, 0.172, 0.0033], ["N", 0.175, 0.6735, 0.014], ["N", 0.3432, 0.0046, 0.0141], ["N", 0.1735, 0.1698, 0.0141], ["N", 0.341, 0.5014, 0.0143], ["N", 0.5073, 0.8357, 0.0139], ["N", 0.5034, 0.334, 0.0152], ["N", 0.6714, 0.6667, 0.0148], ["N", 0.8392, 0.0014, 0.0133], ["N", 0.671, 0.1671, 0.0157], ["N", 0.84, 0.4989, 0.0143], ["N", 0.0069, 0.8399, 0.0147], ["N", 0.0086, 0.3378, 0.0156], ["Ga", 0.1681, 0.6678, 0.0578], ["Ga", 0.3352, 0.001, 0.0579], ["Ga", 0.1676, 0.167, 0.0578], ["Ga", 0.3344, 0.5001, 0.0579], ["Ga", 0.501, 0.8338, 0.0576], ["Ga", 0.4999, 0.3334, 0.0584], ["Ga", 0.6664, 0.6665, 0.0583], ["Ga", 0.8341, 0.9993, 0.0577], ["Ga", 0.6664, 0.1662, 0.0587], ["Ga", 0.8342, 0.4991, 0.0583], ["Ga", 0.0015, 0.8353, 0.0584], ["Ga", 0.0016, 0.3345, 0.0588], ["N", 0.0, 0.5, 0.0725], ["N", 0.1667, 0.8333, 0.0725], ["N", 0.0, 0.0, 0.0725], ["N", 0.1667, 0.3333, 0.0725], ["N", 0.3333, 0.6667, 0.0725], ["N", 0.3333, 0.1667, 0.0725], ["N", 0.5, 0.5, 0.0725], ["N", 0.6667, 0.8333, 0.0725], ["N", 0.5, 0.0, 0.0725], ["N", 0.6667, 0.3333, 0.0725], ["N", 0.8333, 0.6667, 0.0725], ["N", 0.8333, 0.1667, 0.0725], ["Ga", 0.0, 0.5, 0.1163], ["Ga", 0.1667, 0.8333, 0.1163], ["Ga", 0.0, 0.0, 0.1163], ["Ga", 0.1667, 0.3333, 0.1163], ["Ga", 0.3333, 0.6667, 0.1163], ["Ga", 0.3333, 0.1667, 0.1163], ["Ga", 0.5, 0.5, 0.1163], ["Ga", 0.6667, 0.8333, 0.1163], ["Ga", 0.5, 0.0, 0.1163], ["Ga", 0.6667, 0.3333, 0.1163], ["Ga", 0.8333, 0.6667, 0.1163], ["Ga", 0.8333, 0.1667, 0.1163], ["N", 0.1667, 0.6667, 0.1307], ["N", 0.3333, 1.0, 0.1307], ["N", 0.1667, 0.1667, 0.1307], ["N", 0.3333, 0.5, 0.1307], ["N", 0.5, 0.8333, 0.1307], ["N", 0.5, 0.3333, 0.1307], ["N", 0.6667, 0.6667, 0.1307], ["N", 0.8333, 1.0, 0.1307], ["N", 0.6667, 0.1667, 0.1307], ["N", 0.8333, 0.5, 0.1307], ["N", 0.0, 0.8333, 0.1307], ["N", 1.0, 0.3333, 0.1307], ["Ga", 0.1667, 0.6667, 0.1745], ["Ga", 0.3333, 1.0, 0.1745], ["Ga", 0.1667, 0.1667, 0.1745], ["Ga", 0.3333, 0.5, 0.1745], ["Ga", 0.5, 0.8333, 0.1745], ["Ga", 0.5, 0.3333, 0.1745], ["Ga", 0.6667, 0.6667, 0.1745], ["Ga", 0.8333, 1.0, 0.1745], ["Ga", 0.6667, 0.1667, 0.1745], ["Ga", 0.8333, 0.5, 0.1745], ["Ga", 0.0, 0.8333, 0.1745], ["Ga", 1.0, 0.3333, 0.1745], ["N", 0.0, 0.5, 0.1888], ["N", 0.1667, 0.8333, 0.1888], ["N", 0.0, 0.0, 0.1888], ["N", 0.1667, 0.3333, 0.1888], ["N", 0.3333, 0.6667, 0.1888], ["N", 0.3333, 0.1667, 0.1888], ["N", 0.5, 0.5, 0.1888], ["N", 0.6667, 0.8333, 0.1888], ["N", 0.5, 0.0, 0.1888], ["N", 0.6667, 0.3333, 0.1888], ["N", 0.8333, 0.6667, 0.1888], ["N", 0.8333, 0.1667, 0.1888], ["Ga", 0.0, 0.5, 0.2326], ["Ga", 0.1667, 0.8333, 0.2326], ["Ga", 0.0, 0.0, 0.2326], ["Ga", 0.1667, 0.3333, 0.2326], ["Ga", 0.3333, 0.6667, 0.2326], ["Ga", 0.3333, 0.1667, 0.2326], ["Ga", 0.5, 0.5, 0.2326], ["Ga", 0.6667, 0.8333, 0.2326], ["Ga", 0.5, 0.0, 0.2326], ["Ga", 0.6667, 0.3333, 0.2326], ["Ga", 0.8333, 0.6667, 0.2326], ["Ga", 0.8333, 0.1667, 0.2326], ["N", 0.1667, 0.6667, 0.247], ["N", 0.3333, 1.0, 0.247], ["N", 0.1667, 0.1667, 0.247], ["N", 0.3333, 0.5, 0.247], ["N", 0.5, 0.8333, 0.247], ["N", 0.5, 0.3333, 0.247], ["N", 0.6667, 0.6667, 0.247], ["N", 0.8333, 1.0, 0.247], ["N", 0.6667, 0.1667, 0.247], ["N", 0.8333, 0.5, 0.247], ["N", 0.0, 0.8333, 0.247], ["N", 1.0, 0.3333, 0.247], ["H", 0.3333, 1.0, 0.2698], ["H", 0.1667, 0.1667, 0.2698], ["H", 0.3333, 0.5, 0.2698], ["H", 0.5, 0.8333, 0.2698], ["H", 0.6667, 0.6667, 0.2698], ["H", 0.6667, 0.1667, 0.2698], ["H", 0.8333, 0.5, 0.2698], ["H", 0.0, 0.8333, 0.2698], ["H", 1.0, 0.3333, 0.2698], ["O", 0.3444, 0.5128, 0.8941], ["Zr", 0.0949, 0.6762, 0.8701], ["O", 0.0376, 0.0415, 0.9568], ["O", 0.1184, 0.3017, 0.723], ["Zr", 0.0366, 0.6847, 0.9388], ["O", 0.312, 0.2592, 0.9074], ["O", 0.1592, 0.344, 0.9589], ["Zr", 0.386, 0.071, 0.8582], ["O", 0.0702, 0.0559, 0.7977], ["O", 0.0086, 0.9737, 0.6692], ["O", 0.3066, 0.6416, 0.7814], ["O", 0.7856, 0.2605, 0.7084], ["Be", 0.2708, 0.0701, 0.734], ["O", 0.4864, 0.9186, 0.7847], ["Zr", 0.5971, 0.3512, 0.8164], ["O", 0.0057, 0.5061, 0.7797], ["O", 0.6559, 0.0877, 0.7465], ["Zr", 0.7513, 0.4517, 0.8744], ["O", 0.2506, 0.1534, 0.8459], ["O", 0.9848, 0.4785, 0.6682], ["O", 0.1654, 0.6092, 0.8342], ["O", 0.8529, 0.2023, 0.9619], ["Zr", 0.031, 0.6965, 0.7594], ["Zr", 0.2061, 0.2962, 0.8741], ["O", 0.7902, 0.3986, 0.8259], ["O", 0.0471, 0.0861, 0.8987], ["Zr", 0.9961, 0.182, 0.9339], ["Zr", 0.6234, 0.8742, 0.7599], ["O", 0.881, 0.2419, 0.7911], ["O", 0.5672, 0.6647, 0.7679], ["O", 0.3474, 0.5311, 0.7211], ["Zr", 0.2251, 0.5205, 0.9303], ["O", 0.455, 0.4905, 0.6686], ["O", 0.5374, 0.4892, 0.9583], ["O", 0.085, 0.3384, 0.9037], ["O", 0.197, 0.6971, 0.7303], ["Zr", 0.2914, 0.31, 0.6989], ["O", 0.6009, 0.5111, 0.902], ["O", 0.9986, 0.4442, 0.7266], ["O", 0.1901, 0.8366, 0.7863], ["O", 0.2033, 0.8881, 0.6716], ["Be", 0.9258, 0.7565, 0.8897], ["O", 0.1666, 0.8676, 0.9591], ["O", 0.5565, 0.2674, 0.8582], ["O", 0.7956, 0.502, 0.7377], ["O", 0.4708, 0.3664, 0.7233], ["O", 0.2023, 0.8664, 0.8432], ["Zr", 0.4135, 0.5552, 0.7999], ["Zr", 0.9839, 0.4131, 0.8236], ["O", 0.1611, 0.3377, 0.6666], ["Zr", 0.6803, 0.0404, 0.6992], ["O", 0.352, 0.6486, 0.9595], ["Zr", 0.3196, 0.7943, 0.8136], ["Zr", 0.5015, 0.3227, 0.9305], ["O", 0.9267, 0.9468, 0.8447], ["O", 0.0429, 0.2705, 0.8394], ["O", 0.5159, 0.9991, 0.6717], ["Zr", 0.8194, 0.3169, 0.7547], ["Zr", 0.4765, 0.085, 0.7675], ["O", 0.6422, 0.3018, 0.961], ["Zr", 0.8142, 0.9573, 0.8805], ["Be", 0.1748, 0.0291, 0.68], ["O", 0.6692, 0.6594, 0.7148], ["Zr", 0.0292, 0.8637, 0.8208], ["O", 0.3578, 0.4301, 0.84], ["Zr", 0.186, 0.4976, 0.7481], ["Zr", 0.6849, 0.162, 0.9363], ["O", 0.9367, 0.7113, 0.8556], ["Zr", 0.6096, 0.5079, 0.7477], ["Zr", 0.3224, 0.8364, 0.6993], ["O", 0.7308, 0.0074, 0.8435], ["O", 0.7838, 0.9525, 0.722], ["O", 0.1865, 0.0966, 0.7121], ["O", 0.8461, 0.1421, 0.6681], ["O", 0.492, 0.4183, 0.7887], ["O", 0.1721, 0.6553, 0.9093], ["O", 0.9159, 0.7223, 0.791], ["O", 0.6837, 0.8054, 0.9587], ["O", 0.6743, 0.831, 0.6697], ["Zr", 0.8971, 0.0803, 0.8142], ["O", 0.6051, 0.7991, 0.8781], ["O", 0.345, 0.1711, 0.958], ["Zr", 0.1924, 0.0375, 0.9251], ["O", 0.6359, 0.2952, 0.7718], ["O", 0.6654, 0.3002, 0.9074], ["O", 0.4827, 0.7164, 0.8297], ["O", 0.9756, 0.7899, 0.7269], ["O", 0.508, 0.8389, 0.7177], ["O", 0.4352, 0.142, 0.8103], ["Zr", 0.7079, 0.6694, 0.9371], ["Zr", 0.2634, 0.2162, 0.7997], ["O", 0.8516, 0.6686, 0.6704], ["O", 0.0832, 0.8419, 0.903], ["O", 0.9497, 0.4674, 0.8671], ["O", 0.299, 0.1755, 0.6658], ["O", 0.8193, 0.7972, 0.902], ["O", 0.2322, 0.3775, 0.7823], ["O", 0.3493, 0.6985, 0.6698], ["O", 0.0452, 0.5263, 0.9588], ["O", 0.5392, 0.0113, 0.9582], ["O", 0.8602, 0.6693, 0.9618], ["Be", 0.5685, 0.8741, 0.8492], ["O", 0.4535, 0.9256, 0.8475], ["Zr", 0.5185, 0.59, 0.8681], ["Zr", 0.831, 0.4935, 0.6916], ["Zr", 0.8628, 0.8378, 0.7004], ["O", 0.7856, 0.9416, 0.7841], ["O", 0.6437, 0.5269, 0.8446], ["O", 0.8013, 0.0943, 0.9095], ["O", 0.8819, 0.601, 0.9061], ["Zr", 0.5015, 0.6632, 0.6927], ["O", 0.3657, 0.0025, 0.7281], ["Zr", 0.996, 0.3171, 0.6914], ["O", 0.6747, 0.3695, 0.6681], ["O", 0.3151, 0.1408, 0.7642], ["O", 0.3637, 0.0585, 0.9021]]}, "structure_after_r2scan": {"lattice_angstrom": [[9.567, 5.524, 0.0], [-9.567, 5.524, 0.0], [0.0, 0.0, 44.656]], "sites_fractional": [["Ga", 0.9965, 0.4999, 0.6265], ["Ga", 0.1664, 0.8387, 0.63], ["Ga", 0.9967, 0.9974, 0.628], ["Ga", 0.164, 0.3323, 0.6259], ["Ga", 0.3308, 0.6683, 0.6281], ["Ga", 0.3292, 0.168, 0.6274], ["Ga", 0.4915, 0.4948, 0.6282], ["Ga", 0.6645, 0.8313, 0.6283], ["Ga", 0.4991, 0.0004, 0.6302], ["Ga", 0.6657, 0.3372, 0.6297], ["Ga", 0.8316, 0.6671, 0.6268], ["Ga", 0.8301, 0.1611, 0.6265], ["N", 0.1644, 0.67, 0.6149], ["N", 0.3346, 0.0019, 0.6146], ["N", 0.1605, 0.1644, 0.6125], ["N", 0.329, 0.5018, 0.613], ["N", 0.4996, 0.8349, 0.6142], ["N", 0.4982, 0.3329, 0.6142], ["N", 0.6611, 0.6626, 0.6143], ["N", 0.8305, 0.9951, 0.6132], ["N", 0.6645, 0.1682, 0.6152], ["N", 0.8311, 0.5006, 0.6131], ["N", 0.0002, 0.8327, 0.6135], ["N", 0.9952, 0.3319, 0.6132], ["Ga", 0.1667, 0.6679, 0.5706], ["Ga", 0.3339, 0.0001, 0.5708], ["Ga", 0.1656, 0.166, 0.5696], ["Ga", 0.3331, 0.5007, 0.5698], ["Ga", 0.5003, 0.8341, 0.5705], ["Ga", 0.5001, 0.3334, 0.5704], ["Ga", 0.6657, 0.6661, 0.5704], ["Ga", 0.8333, 0.9989, 0.5698], ["Ga", 0.6656, 0.1669, 0.5709], ["Ga", 0.8326, 0.4998, 0.5699], ["Ga", 0.0008, 0.8334, 0.5702], ["Ga", 0.9994, 0.3331, 0.5697], ["N", 0.0, 0.5, 0.5558], ["N", 0.1667, 0.8333, 0.5558], ["N", 0.0, 0.0, 0.5558], ["N", 0.1667, 0.3333, 0.5558], ["N", 0.3333, 0.6667, 0.5558], ["N", 0.3333, 0.1667, 0.5558], ["N", 0.5, 0.5, 0.5558], ["N", 0.6667, 0.8333, 0.5558], ["N", 0.5, 0.0, 0.5558], ["N", 0.6667, 0.3333, 0.5558], ["N", 0.8333, 0.6667, 0.5558], ["N", 0.8333, 0.1667, 0.5558], ["Ga", 0.0, 0.5, 0.512], ["Ga", 0.1667, 0.8333, 0.512], ["Ga", 0.0, 0.0, 0.512], ["Ga", 0.1667, 0.3333, 0.512], ["Ga", 0.3333, 0.6667, 0.512], ["Ga", 0.3333, 0.1667, 0.512], ["Ga", 0.5, 0.5, 0.512], ["Ga", 0.6667, 0.8333, 0.512], ["Ga", 0.5, 0.0, 0.512], ["Ga", 0.6667, 0.3333, 0.512], ["Ga", 0.8333, 0.6667, 0.512], ["Ga", 0.8333, 0.1667, 0.512], ["N", 0.1667, 0.6667, 0.4977], ["N", 0.3333, 1.0, 0.4977], ["N", 0.1667, 0.1667, 0.4977], ["N", 0.3333, 0.5, 0.4977], ["N", 0.5, 0.8333, 0.4977], ["N", 0.5, 0.3333, 0.4977], ["N", 0.6667, 0.6667, 0.4977], ["N", 0.8333, 1.0, 0.4977], ["N", 0.6667, 0.1667, 0.4977], ["N", 0.8333, 0.5, 0.4977], ["N", 0.0, 0.8333, 0.4977], ["N", 1.0, 0.3333, 0.4977], ["Ga", 0.1667, 0.6667, 0.4538], ["Ga", 0.3333, 1.0, 0.4538], ["Ga", 0.1667, 0.1667, 0.4538], ["Ga", 0.3333, 0.5, 0.4538], ["Ga", 0.5, 0.8333, 0.4538], ["Ga", 0.5, 0.3333, 0.4538], ["Ga", 0.6667, 0.6667, 0.4538], ["Ga", 0.8333, 1.0, 0.4538], ["Ga", 0.6667, 0.1667, 0.4538], ["Ga", 0.8333, 0.5, 0.4538], ["Ga", 0.0, 0.8333, 0.4538], ["Ga", 1.0, 0.3333, 0.4538], ["N", 0.0, 0.5, 0.4395], ["N", 0.1667, 0.8333, 0.4395], ["N", 0.0, 0.0, 0.4395], ["N", 0.1667, 0.3333, 0.4395], ["N", 0.3333, 0.6667, 0.4395], ["N", 0.3333, 0.1667, 0.4395], ["N", 0.5, 0.5, 0.4395], ["N", 0.6667, 0.8333, 0.4395], ["N", 0.5, 0.0, 0.4395], ["N", 0.6667, 0.3333, 0.4395], ["N", 0.8333, 0.6667, 0.4395], ["N", 0.8333, 0.1667, 0.4395], ["Ga", 0.0, 0.5, 0.3957], ["Ga", 0.1667, 0.8333, 0.3957], ["Ga", 0.0, 0.0, 0.3957], ["Ga", 0.1667, 0.3333, 0.3957], ["Ga", 0.3333, 0.6667, 0.3957], ["Ga", 0.3333, 0.1667, 0.3957], ["Ga", 0.5, 0.5, 0.3957], ["Ga", 0.6667, 0.8333, 0.3957], ["Ga", 0.5, 0.0, 0.3957], ["Ga", 0.6667, 0.3333, 0.3957], ["Ga", 0.8333, 0.6667, 0.3957], ["Ga", 0.8333, 0.1667, 0.3957], ["N", 0.1667, 0.6667, 0.3813], ["N", 0.3333, 1.0, 0.3813], ["N", 0.1667, 0.1667, 0.3813], ["N", 0.3333, 0.5, 0.3813], ["N", 0.5, 0.8333, 0.3813], ["N", 0.5, 0.3333, 0.3813], ["N", 0.6667, 0.6667, 0.3813], ["N", 0.8333, 1.0, 0.3813], ["N", 0.6667, 0.1667, 0.3813], ["N", 0.8333, 0.5, 0.3813], ["N", 0.0, 0.8333, 0.3813], ["N", 1.0, 0.3333, 0.3813], ["H", 0.3333, 1.0, 0.3585], ["H", 0.1667, 0.1667, 0.3585], ["H", 0.3333, 0.5, 0.3585], ["H", 0.5, 0.8333, 0.3585], ["H", 0.6667, 0.6667, 0.3585], ["H", 0.6667, 0.1667, 0.3585], ["H", 0.8333, 0.5, 0.3585], ["H", 0.0, 0.8333, 0.3585], ["H", 1.0, 0.3333, 0.3585], ["Ga", 0.0064, 0.5006, 0.0002], ["Ga", 0.172, 0.8408, 0.0001], ["Ga", 0.0052, 0.0041, 0.9985], ["Ga", 0.1698, 0.3351, 0.0001], ["Ga", 0.3385, 0.6675, 0.9992], ["Ga", 0.3364, 0.167, 0.9994], ["Ga", 0.5029, 0.4979, 0.0004], ["Ga", 0.6684, 0.8326, 0.9992], ["Ga", 0.5045, 0.0001, 0.9992], ["Ga", 0.6652, 0.3303, 0.0013], ["Ga", 0.8375, 0.6675, 0.0032], ["Ga", 0.8362, 0.1712, 0.0031], ["N", 0.172, 0.6722, 0.0138], ["N", 0.3393, 0.0027, 0.0139], ["N", 0.1705, 0.1685, 0.0141], ["N", 0.3373, 0.4997, 0.0142], ["N", 0.5036, 0.8337, 0.0139], ["N", 0.5, 0.3322, 0.0152], ["N", 0.6685, 0.6657, 0.0149], ["N", 0.8365, 0.0009, 0.0134], ["N", 0.6678, 0.1657, 0.0157], ["N", 0.8366, 0.4979, 0.0143], ["N", 0.0037, 0.8382, 0.0146], ["N", 0.0053, 0.3366, 0.0155], ["Ga", 0.1678, 0.6678, 0.0577], ["Ga", 0.3346, 0.0007, 0.0578], ["Ga", 0.1673, 0.1671, 0.0577], ["Ga", 0.3338, 0.4999, 0.0579], ["Ga", 0.5004, 0.8335, 0.0576], ["Ga", 0.4994, 0.333, 0.0583], ["Ga", 0.6661, 0.6664, 0.0583], ["Ga", 0.8338, 0.9994, 0.0577], ["Ga", 0.6661, 0.1661, 0.0587], ["Ga", 0.8338, 0.499, 0.0582], ["Ga", 0.0011, 0.835, 0.0583], ["Ga", 0.0012, 0.3343, 0.0587], ["N", 0.0, 0.5, 0.0725], ["N", 0.1667, 0.8333, 0.0725], ["N", 0.0, 0.0, 0.0725], ["N", 0.1667, 0.3333, 0.0725], ["N", 0.3333, 0.6667, 0.0725], ["N", 0.3333, 0.1667, 0.0725], ["N", 0.5, 0.5, 0.0725], ["N", 0.6667, 0.8333, 0.0725], ["N", 0.5, 0.0, 0.0725], ["N", 0.6667, 0.3333, 0.0725], ["N", 0.8333, 0.6667, 0.0725], ["N", 0.8333, 0.1667, 0.0725], ["Ga", 0.0, 0.5, 0.1163], ["Ga", 0.1667, 0.8333, 0.1163], ["Ga", 0.0, 0.0, 0.1163], ["Ga", 0.1667, 0.3333, 0.1163], ["Ga", 0.3333, 0.6667, 0.1163], ["Ga", 0.3333, 0.1667, 0.1163], ["Ga", 0.5, 0.5, 0.1163], ["Ga", 0.6667, 0.8333, 0.1163], ["Ga", 0.5, 0.0, 0.1163], ["Ga", 0.6667, 0.3333, 0.1163], ["Ga", 0.8333, 0.6667, 0.1163], ["Ga", 0.8333, 0.1667, 0.1163], ["N", 0.1667, 0.6667, 0.1307], ["N", 0.3333, 1.0, 0.1307], ["N", 0.1667, 0.1667, 0.1307], ["N", 0.3333, 0.5, 0.1307], ["N", 0.5, 0.8333, 0.1307], ["N", 0.5, 0.3333, 0.1307], ["N", 0.6667, 0.6667, 0.1307], ["N", 0.8333, 1.0, 0.1307], ["N", 0.6667, 0.1667, 0.1307], ["N", 0.8333, 0.5, 0.1307], ["N", 0.0, 0.8333, 0.1307], ["N", 1.0, 0.3333, 0.1307], ["Ga", 0.1667, 0.6667, 0.1745], ["Ga", 0.3333, 1.0, 0.1745], ["Ga", 0.1667, 0.1667, 0.1745], ["Ga", 0.3333, 0.5, 0.1745], ["Ga", 0.5, 0.8333, 0.1745], ["Ga", 0.5, 0.3333, 0.1745], ["Ga", 0.6667, 0.6667, 0.1745], ["Ga", 0.8333, 1.0, 0.1745], ["Ga", 0.6667, 0.1667, 0.1745], ["Ga", 0.8333, 0.5, 0.1745], ["Ga", 0.0, 0.8333, 0.1745], ["Ga", 1.0, 0.3333, 0.1745], ["N", 0.0, 0.5, 0.1888], ["N", 0.1667, 0.8333, 0.1888], ["N", 0.0, 0.0, 0.1888], ["N", 0.1667, 0.3333, 0.1888], ["N", 0.3333, 0.6667, 0.1888], ["N", 0.3333, 0.1667, 0.1888], ["N", 0.5, 0.5, 0.1888], ["N", 0.6667, 0.8333, 0.1888], ["N", 0.5, 0.0, 0.1888], ["N", 0.6667, 0.3333, 0.1888], ["N", 0.8333, 0.6667, 0.1888], ["N", 0.8333, 0.1667, 0.1888], ["Ga", 0.0, 0.5, 0.2326], ["Ga", 0.1667, 0.8333, 0.2326], ["Ga", 0.0, 0.0, 0.2326], ["Ga", 0.1667, 0.3333, 0.2326], ["Ga", 0.3333, 0.6667, 0.2326], ["Ga", 0.3333, 0.1667, 0.2326], ["Ga", 0.5, 0.5, 0.2326], ["Ga", 0.6667, 0.8333, 0.2326], ["Ga", 0.5, 0.0, 0.2326], ["Ga", 0.6667, 0.3333, 0.2326], ["Ga", 0.8333, 0.6667, 0.2326], ["Ga", 0.8333, 0.1667, 0.2326], ["N", 0.1667, 0.6667, 0.247], ["N", 0.3333, 1.0, 0.247], ["N", 0.1667, 0.1667, 0.247], ["N", 0.3333, 0.5, 0.247], ["N", 0.5, 0.8333, 0.247], ["N", 0.5, 0.3333, 0.247], ["N", 0.6667, 0.6667, 0.247], ["N", 0.8333, 1.0, 0.247], ["N", 0.6667, 0.1667, 0.247], ["N", 0.8333, 0.5, 0.247], ["N", 0.0, 0.8333, 0.247], ["N", 1.0, 0.3333, 0.247], ["H", 0.3333, 1.0, 0.2698], ["H", 0.1667, 0.1667, 0.2698], ["H", 0.3333, 0.5, 0.2698], ["H", 0.5, 0.8333, 0.2698], ["H", 0.6667, 0.6667, 0.2698], ["H", 0.6667, 0.1667, 0.2698], ["H", 0.8333, 0.5, 0.2698], ["H", 0.0, 0.8333, 0.2698], ["H", 1.0, 0.3333, 0.2698], ["O", 0.3325, 0.5032, 0.895], ["Zr", 0.074, 0.6627, 0.87], ["O", 0.0273, 0.0359, 0.9571], ["O", 0.0969, 0.2965, 0.7233], ["Zr", 0.0236, 0.6779, 0.9383], ["O", 0.3038, 0.2489, 0.9065], ["O", 0.1488, 0.3373, 0.9588], ["Zr", 0.3687, 0.0551, 0.8574], ["O", 0.051, 0.0401, 0.7976], ["O", 0.9972, 0.967, 0.669], ["O", 0.287, 0.6247, 0.7822], ["O", 0.7829, 0.2379, 0.7112], ["Be", 0.2557, 0.0592, 0.7335], ["O", 0.4626, 0.8991, 0.7845], ["Zr", 0.5797, 0.3318, 0.816], ["O", 0.9904, 0.4887, 0.7794], ["O", 0.6343, 0.0668, 0.7467], ["Zr", 0.7324, 0.4417, 0.8736], ["O", 0.2388, 0.1457, 0.8453], ["O", 0.9809, 0.4848, 0.6683], ["O", 0.1459, 0.5937, 0.8347], ["O", 0.8426, 0.1976, 0.9618], ["Zr", 0.0086, 0.6724, 0.7587], ["Zr", 0.1911, 0.2844, 0.8742], ["O", 0.7768, 0.3943, 0.8242], ["O", 0.0368, 0.0788, 0.8987], ["Zr", 0.9838, 0.1735, 0.9339], ["Zr", 0.6029, 0.8586, 0.7603], ["O", 0.8612, 0.2268, 0.7918], ["O", 0.5471, 0.6476, 0.7673], ["O", 0.332, 0.5195, 0.7206], ["Zr", 0.2129, 0.5138, 0.9301], ["O", 0.4432, 0.4805, 0.6684], ["O", 0.5289, 0.4861, 0.9588], ["O", 0.0729, 0.3302, 0.9039], ["O", 0.1918, 0.6898, 0.7308], ["Zr", 0.2713, 0.2978, 0.699], ["O", 0.5893, 0.5052, 0.9021], ["O", 0.9829, 0.4522, 0.7253], ["O", 0.1642, 0.8148, 0.7862], ["O", 0.1912, 0.8784, 0.6716], ["Be", 0.91, 0.7464, 0.8895], ["O", 0.1557, 0.8607, 0.9587], ["O", 0.5456, 0.2477, 0.8576], ["O", 0.774, 0.4824, 0.739], ["O", 0.4472, 0.3502, 0.7237], ["O", 0.1818, 0.8525, 0.8427], ["Zr", 0.3957, 0.539, 0.8], ["Zr", 0.9664, 0.3981, 0.8241], ["O", 0.147, 0.329, 0.6668], ["Zr", 0.672, 0.0257, 0.6995], ["O", 0.3408, 0.6427, 0.9592], ["Zr", 0.2977, 0.7776, 0.8135], ["Zr", 0.4915, 0.3194, 0.9307], ["O", 0.9088, 0.9326, 0.8445], ["O", 0.0245, 0.2554, 0.84], ["O", 0.5085, 0.9909, 0.672], ["Zr", 0.8025, 0.3033, 0.7551], ["Zr", 0.4574, 0.0674, 0.767], ["O", 0.6346, 0.2976, 0.9612], ["Zr", 0.7981, 0.9477, 0.88], ["Be", 0.161, 0.0187, 0.6802], ["O", 0.6559, 0.6419, 0.7141], ["Zr", 0.0073, 0.8459, 0.8194], ["O", 0.3383, 0.4212, 0.8407], ["Zr", 0.1704, 0.4907, 0.7476], ["Zr", 0.6737, 0.1559, 0.9359], ["O", 0.9161, 0.6978, 0.8551], ["Zr", 0.5896, 0.4913, 0.7475], ["Zr", 0.3115, 0.8269, 0.6991], ["O", 0.7127, 0.9955, 0.8434], ["O", 0.7697, 0.9341, 0.7228], ["O", 0.1648, 0.082, 0.7126], ["O", 0.8355, 0.1377, 0.6677], ["O", 0.4737, 0.4014, 0.7889], ["O", 0.1556, 0.6443, 0.9087], ["O", 0.8942, 0.7075, 0.7888], ["O", 0.6747, 0.804, 0.9589], ["O", 0.6672, 0.8229, 0.6701], ["Zr", 0.8795, 0.0661, 0.8139], ["O", 0.5895, 0.7883, 0.8782], ["O", 0.3361, 0.1659, 0.9578], ["Zr", 0.1818, 0.0291, 0.9246], ["O", 0.6166, 0.2751, 0.7718], ["O", 0.6485, 0.293, 0.9075], ["O", 0.4694, 0.7028, 0.8294], ["O", 0.9503, 0.7445, 0.7219], ["O", 0.4952, 0.8251, 0.7174], ["O", 0.4174, 0.1226, 0.8099], ["Zr", 0.6951, 0.6665, 0.9372], ["Zr", 0.2451, 0.201, 0.7992], ["O", 0.8388, 0.6707, 0.6682], ["O", 0.0668, 0.8321, 0.9028], ["O", 0.9286, 0.4519, 0.867], ["O", 0.2869, 0.1656, 0.6668], ["O", 0.8056, 0.7892, 0.9018], ["O", 0.2152, 0.362, 0.7824], ["O", 0.3408, 0.69, 0.6696], ["O", 0.0346, 0.5223, 0.959], ["O", 0.5303, 0.0077, 0.9584], ["O", 0.8487, 0.666, 0.9614], ["Be", 0.5506, 0.8587, 0.8489], ["O", 0.4327, 0.9062, 0.8473], ["Zr", 0.5012, 0.5789, 0.8679], ["Zr", 0.8381, 0.5166, 0.6934], ["Zr", 0.8489, 0.8278, 0.6991], ["O", 0.7641, 0.9243, 0.7848], ["O", 0.6201, 0.5071, 0.8445], ["O", 0.7886, 0.0842, 0.9099], ["O", 0.8707, 0.5923, 0.9053], ["Zr", 0.4884, 0.6504, 0.6929], ["O", 0.3491, 0.9914, 0.7272], ["Zr", 0.9807, 0.3172, 0.6909], ["O", 0.6869, 0.3768, 0.6701], ["O", 0.2961, 0.1234, 0.7642], ["O", 0.345, 0.0395, 0.9011]]}, "definitions": "The barrier for holes is the channel's valence edge less the insulator's, and that for electrons is the insulator's conduction edge less the channel's. By our own rule, the glass's valence edge passes over one filled level for every 20 anions, which in oxides usually puts it 0.2 to 0.7 eV under the highest, and with nitrogen can put it further. Its conduction edge passes over up to as many empty levels that are spread over fewer than ten atoms.", "run_times": ["r²SCAN and HSE06 on the channel's crystal (4 atoms): 11 s on 16 vCPUs (Intel Xeon).", "melt, quench and vibrations of the glass with PET-MAD, 6 runs (104 atoms): 882 to 2,017 s each on 4 vCPUs (AMD EPYC, Intel Xeon).", "r²SCAN relaxation of the glass in the DFT code, 6 runs (104 atoms): 118 to 495 s each on 16 vCPUs (AMD EPYC, Intel Xeon).", "levels of the glass in the DFT code, once with HSE06 and twice with dielectric-dependent PBE0, 6 runs (104 atoms): 211 to 685 s each on 16 vCPUs (AMD EPYC, Intel Xeon).", "melt and quench of the insulator on the channel with PET-MAD, 10 runs (284 atoms): 765 to 1,782 s each on 16 vCPUs (AMD EPYC, Intel Xeon).", "r²SCAN relaxation of the stack in the DFT code, 10 runs (374 atoms): 392 to 800 s each on 16 vCPUs (AMD EPYC, Intel Xeon)."]}